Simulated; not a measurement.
{"formula": "ZnSnSi4O10", "space_group": "P4/ncc", "property": "refractive index and optical absorption", "method": {"name": "r²SCAN by independent particles, moved to HSE06's gap, without excitons, local fields, phonons or spin–orbit coupling", "program": "dft", "known_error": "In our tests on 54 crystals with direct gaps over 1.2 eV, it missed the refractive index measured below the gap by 3% on average, while Abbe numbers were about a quarter too high, and absorption near the edge was often only half the measured."}, "notes": ["The remaining notes are on the crystal's structure and ground state.", "The gap in r²SCAN is typically 20 to 30% too narrow, by our tests."], "structure": {"origin_choice": 2, "cell": {"a": 7.459, "c": 14.778}, "sites": [["Zn", "4b", 0.75, 0.25, 0], ["Sn", "4c", 0.25, 0.25, 0.1181], ["Si", "16g", 0.0133, 0.6109, 0.1468], ["O", "8f", 0.5762, 0.4238, 0.25], ["O", "16g", 0.0121, 0.1768, 0.8681], ["O", "16g", 0.0406, 0.6605, 0.425]], "relaxed_in": "r²SCAN", "starting_structure": "a calculated one from the Materials Project"}, "values": {"refractive_index_at_long_wavelengths": 1.75, "electronic_permittivity": 3.06, "refractive_index_at_589_nm": 1.79, "refractive_index_at_589_nm_by_polarisation": {"across c": 1.8, "along c": 1.75}, "birefringence_at_long_wavelengths": 0.059, "birefringence_at_589_nm": 0.057, "abbe_number": 29, "onset_of_direct_absorption_at_1_per_μm_eV": 4.21, "onset_above_band_gap_eV": 0.03, "onset_of_direct_absorption_at_10_per_μm_eV": 4.3, "direct_absorption_at_589_nm_per_μm": 0, "efficiency_of_an_ideal_solar_cell_0.5_μm_thick_by_direct_absorption_percent": 0.0}, "ground_state": {"method": "r²SCAN", "program": "dft", "energy_above_hull_meV_per_atom": 98, "magnetic_order": "none"}, "notes_on_the_results": {"notes": ["Every transition is moved up by 0.82 eV, which makes the least direct gap 4.18 eV, as in HSE06. That is also its band gap.", "The transition across r²SCAN's least direct gap, at Γ, is weak: its Kane energy 2|p|²/m is 0.45 eV, as a mean over polarisations (0.00 across c and 1.4 along c). That is summed over the 3 transitions within about 0.03 eV of the lowest. The first transition at that point whose mean Kane energy is 1 eV or more lies 2.03 eV higher.", "Some polarisation reaches 1 per μm at 4.19 eV, and at 4.32 eV all of them do, a spread of 0.13 eV. By axis, it is first reached at 4.32 eV across c and 4.19 eV along c.", "Up to 11 eV, the mean ε₂, smoothed by 0.1 eV, has 5 peaks, of which the lowest in energy and the most prominent are 1.7 at 4.4 eV, 2.7 at 5.9 eV, 2.8 at 6.6 eV and 1.9 at 8.4 eV.", "The onsets share the error of HSE06's gap. In our tests on crystals other than halides to which it gave 4 to 6 eV, HSE06 missed 14 measured band gaps by 0.4 eV on average, nearly always too narrow, and 28 edges of absorption by as much, either way."]}, "run_times": {"this_property": ["HSE06 single point with band energies (64 atoms, 8 k-points, bands at 4 k-points): 62 s on 32 vCPUs (Intel Xeon).", "r²SCAN single point with independent-particle optics (64 atoms, 32 k-points, 16-point k-mesh for the optics, 384 bands, k·p interpolation between the k-points): 49 s on 16 vCPUs (AMD EPYC).", "r²SCAN single point with independent-particle optics (64 atoms, 32 k-points, 1 k-point for the optics, 97 empty bands): 47 s on 16 vCPUs (Intel Xeon).", "Together these used 59 vCPU-minutes."]}}